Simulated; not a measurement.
{"formula": "CaScBi", "space_group": "I4/mmm", "property": "magnetic moments under pressure", "method": {"name": "r²SCAN+rVV10, from cells of slightly less and more volume with the shape and atoms relaxed, at 0 K", "program": "dft", "known_error": "In our tests of r²SCAN on three strongly magnetic metals, the net moment's fall with pressure was within 12% of the measured one in two of them, but three times too small in YFe₂, and in 29 crystals whose d ln m/d ln V was 1 or more, another meta-GGA found no magnetic order in half, and typically differed by a factor of two in the rest."}, "notes": ["The values leave out spin–orbit coupling.", "The remaining notes are on the crystal's structure and ground state.", "r²SCAN+rVV10 can give a metal moments that are too large, or that the real one lacks, and can choose the wrong order."], "caution": "The crystal's structure or ground state is in some doubt; see the notes after the results.", "structure": {"cell": {"a": 4.569, "c": 16.435}, "sites": [["Ca", "4e", 0, 0, 0.17], ["Sc", "4c", 0, 0.5, 0], ["Bi", "4e", 0, 0, 0.3692]], "relaxed_in": "r²SCAN+rVV10", "starting_structure": "a calculated one from the Alexandria database"}, "values": {"log_moment_slope_with_log_volume": 0.23, "hydrostatic_bulk_modulus_GPa": 48.8}, "ground_state": {"method": "r²SCAN+rVV10", "program": "dft", "energy_above_hull_meV_per_atom": 0, "magnetic_order": "ferromagnetic", "kind_of_order_is_decided_in_this_method": false}, "notes_on_the_results": {"notes": ["With 2% less and more volume (steps of 0.02 in ln V), and the shape and atoms relaxed, in the same magnetic order, the pressure changes by +1.02 and −0.94 GPa, which is a bulk modulus of 48.8 GPa. Each 1% of volume changes a by 0.34% and c by 0.31%.", "The integral of the spin density's size, which is 0.29 μB per atom, changes by −0.46% when squeezed and by +0.47% when stretched, so d ln m/d ln V is 0.23. The net moment changes by −0.002 and +0.002 μB per formula unit.", "The remaining notes are on the crystal's structure and ground state.", "The magnetic order is undecided, since the lowest states are too close to rank with confidence."]}, "run_times": {"this_property": ["r²SCAN+rVV10 relaxation in a fixed cell, 5 runs (6 atoms, 512 k-points, spin-polarised): from 7 s (2 steps) to 29 s (3 steps) on 16 vCPUs, summing to 76 s."]}}